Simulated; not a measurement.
{"formula": "Mn2CrTi3(PO4)6", "space_group": "R3", "property": "orbital make-up of the electronic states", "method": {"name": "r²SCAN+U (U = 1.7 eV on Mn, 1 eV on Cr and 1.4 eV on Ti), with Löwdin's projections of the states", "program": "our DFT code", "known_error": "In our tests on eleven compounds of Cr to Ni, VASP's U, which acts on other orbitals than our DFT code's, gave the d states 1 to 9 points more of the valence edge, in one made the lowest empty state another band's, and moved the d states' centre up by up to 0.4 eV and the anion's p down by up to 0.6 in the five where those were compared, while another choice of orbitals often changes a share by 10 to 60% of itself."}, "notes": ["Our DFT code projects the states on free atoms' orbitals, made orthogonal by Löwdin's method, and our own script averages over energy, so counts and shares are approximate.", "A shell's centre is the mean energy of the middle 80% of its filled states, over all its element's atoms, and its marks are the means around their 10% and 90% points. Its count includes its share of the bonds, so a formally empty shell has one too.", "What a shell has below the lowest energy that is counted, as in the 2s bands of N, O and F, is left out, so its count can be short.", "Energies are from the valence-band top, and states are counted down to −12 eV. A shell may have gaps between its marks, so its centre is a mean and needn't be a level. Weight in a distant band can pull a mark far out, and the centre too.", "The U lowers the filled states of the shell that it acts on and raises the empty ones, so these figures depend on its size.", "The shares of the highest filled and the lowest empty state are means over any states that are degenerate with them. Those within 0.3 eV can differ, since a flatter band nearby can outweigh that state.", "The rest of the states lies in shells that aren't named, such as most elements' outer s, or in no orbital, as between the atoms. Most metals' empty p shells aren't projected on, so their neighbours' counts and shares take in part of that weight.", "The remaining notes are on the crystal's structure and ground state.", "In our tests on oxides, the gap in r²SCAN with a U missed measured ones by 0.5 eV on average, and was about as often too wide as too narrow.", "r²SCAN+U can choose the wrong magnetic order, or give one to a crystal that really has none."], "caution": "The crystal's structure or ground state is in some doubt; see the notes after the results.", "structure": {"cell": {"a": 8.583, "c": 20.903}, "sites": [["Mn", "3a", 0, 0, -0.0009], ["Mn", "3a", 0, 0, 0.4969], ["Cr", "3a", 0, 0, 0.6393], ["Ti", "3a", 0, 0, 0.1456], ["Ti", "3a", 0, 0, 0.3566], ["Ti", "3a", 0, 0, 0.8525], ["P", "9b", 0.0051, 0.2923, 0.7469], ["P", "9b", 0.0009, 0.7047, 0.2502], ["O", "9b", -0.0055, 0.8086, 0.1908], ["O", "9b", 0.0116, 0.2002, 0.6865], ["O", "9b", 0.0116, 0.832, 0.9185], ["O", "9b", 0.0271, 0.1949, 0.4218], ["O", "9b", 0.1335, 0.6698, 0.9776], ["O", "9b", 0.1402, 0.4878, 0.4737], ["O", "9b", 0.1697, 0.4855, 0.7454], ["O", "9b", 0.1712, 0.6905, 0.242]], "relaxed_in": "r²SCAN+U (U = 1.7 eV on Mn, 1 eV on Cr and 1.4 eV on Ti)", "starting_structure": "a calculated one from the Materials Project"}, "values": {"filled_shells": {"Mn 3d": {"electrons_per_atom": 5.1, "centre_eV": -4.01, "lower_mark_eV": -6.4, "upper_mark_eV": -2.3}, "Cr 3d": {"electrons_per_atom": 4.0, "centre_eV": -4.02, "lower_mark_eV": -7.9, "upper_mark_eV": -2.0}, "Ti 3d": {"electrons_per_atom": 1.9, "centre_eV": -5.66, "lower_mark_eV": -9.4, "upper_mark_eV": -0.6}, "P 3p": {"electrons_per_atom": 1.0, "centre_eV": -7.69, "lower_mark_eV": -8.9, "upper_mark_eV": -4.8}, "O 2p": {"electrons_per_atom": 5.0, "centre_eV": -5.46, "lower_mark_eV": -9.0, "upper_mark_eV": -3.0}}, "shares_within_0.3_eV_of_the_valence_band_top_percent": {"Ti 3d": 84, "O 2p": 10, "P 3p": 1, "Mn 3d": 1, "the rest": 4}, "shares_within_0.3_eV_of_the_conduction_band_bottom_percent": {"Ti 3d": 81, "O 2p": 12, "P 3p": 2, "Cr 3d": 1, "the rest": 4}, "shares_of_the_highest_filled_state_percent": {"Ti 3d": 83, "O 2p": 10, "Mn 3d": 1, "P 3p": 1, "the rest": 4}, "shares_of_the_lowest_empty_state_percent": {"Ti 3d": 81, "O 2p": 12, "Mn 3d": 1, "the rest": 5}, "other_spins_edge_below_the_valence_band_top_eV": 2.0, "other_spins_edge_above_the_conduction_band_bottom_eV": 0.18, "top_and_bottom_have_opposite_spins": false}, "ground_state": {"method": "r²SCAN+U", "program": "our DFT code", "energy_above_hull_meV_per_atom": 0, "magnetic_order": "ferrimagnetic", "kind_of_order_is_decided_in_this_method": false}, "notes_on_the_results": {"notes": ["The remaining notes are on the crystal's structure and ground state.", "The magnetic order is undecided, since the lowest states are too close to rank with confidence.", "The electrons with a U may settle in several states, and this is the lowest that a search found in this cell."]}, "run_times": {"this_property": ["Our DFT code, r²SCAN+U single point with density of states (36 atoms, 4×4×4 k-mesh, 8×8×8 k-mesh for the density of states, spin-polarised): 3.7 min on 16 vCPUs (AMD EPYC)."]}}